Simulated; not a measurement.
{"step": "CH3C(CH3)CH3* → CH3C(CH2)CH3* + H*", "face": "NiAl(100)", "about": "Part of a network of reactions for the thermal atomic layer deposition of NiAl on itself. The slab was cut from the crystal at rev-vdW-DF2's lattice (a = 2.881 Å), and is 8.6 Å thick, with its lowest 57% of atoms held and Al outermost. In rev-vdW-DF2 its surface energy is 26% above that of the lowest face that was tried, (110), at chemical potentials midway between those of the film's equilibria with its two neighbouring solids. In rev-vdW-DF2's tests of this slab with Cl, CO and an adatom, a finer k-mesh than the energies' moved an energy of adsorption by up to 0.02 eV (1.4%), a wider cell (where the site was the same) by 0.007 eV (0.4%), and more held layers by 0.03 eV (1.9%), where the percentages are of those energies' mean size.", "method": "Plane-wave PAW DFT in our DFT code. rev-vdW-DF2 made the structures and vibrations, from starts that learned potentials proposed, and r²SCAN+rVV10, optB88-vdW and RPBE are single points on those structures. optB88-vdW is close kin to rev-vdW-DF2, so their agreement shows little, and RPBE has no dispersion, so it binds large fragments too weakly. A star marks what is adsorbed. Each fragment is alone in its cell on a clean face, where a film that grows is crowded and rough. Energies are electronic, with no zero-point energy unless they say so. The slab is Al48Ni36, with its lowest 48 atoms held, in a cell of 1.00 nm² by 25 Å, with a dipole correction. Its k-mesh is 2×2 shifted for structures and 3×3 shifted for energies, which are extrapolated from a Gaussian smearing of 0.2 eV. Each energy had a search for lower electronic states. rev-vdW-DF2's also tested for a magnet, and the other methods have spin only where it found one. Wavenumbers are with the slab held still, so by the reduced mass the stretch of a bond to one of its atoms is too low, by up to about half where that atom is much the lighter. Reactants and products are each at their lowest found, and apart, from runs that aren't among those timed here. Atoms count as bonded within 1.22 times the sum of their covalent radii plus 0.1 Å, and hollows of different stacking aren't told apart.", "search": "The learned potential PET-MAD began 18 scans and 40 guesses with the bonds half made, and refined the lowest, which it also tried at 24 other places. Another learned potential climbed from 32 copies of the lowest tops. DFT tried 2 of the lowest paths, and a lower one may exist. Moves between sites and conformers are taken to be faster than the step. One calculator jumped between all these structures, which is the likely cause of any warning on its trajectory's energy.", "known_errors": ["Against 15 barriers of small molecules on Ru, Rh, Ir and NiAl, derived from measurements (three are those of functionals that match molecular beams, one of them RPBE), the mean absolute error was 0.41 eV (46% of the mean size) in rev-vdW-DF2, 0.50 (55%) in r²SCAN+rVV10, 0.35 (39%) in optB88-vdW and 0.16 (18%) in RPBE. On average rev-vdW-DF2 put the 7 from the gas 0.56 eV (77%) too low, the 5 splittings on the surface 0.29 eV (31%) too low and the 3 recombinations 0.28 eV (22%) too high. In rev-vdW-DF2, 29 differences between them of over 0.2 eV (0.87 on average) were 58% off, and 86% had the right sign. So rev-vdW-DF2 missed our pass mark (0.2 eV and 25%, with differences under 50% off and 85% right in sign). RPBE met it. Trends between faces are barely tested. No measured case had a halogen, a precursor or a large ligand, or was on Mo or a silicide.", "A random 162 steps were searched again on PET-MAD alone, about three times as hard and from another seed. In rev-vdW-DF2 its top was over 0.1 eV lower (about 14% of a typical barrier) in 24, and that much higher in 11. Only 10 of the lower ones were converged saddles that lead to the products, and those were at most 0.5 eV lower.", "As a test of the program alone, VASP made r²SCAN+rVV10 single points on the same structures for 1099 steps of smaller fragments without spin. Its barriers differed from our DFT code's by a mean 0.004 eV (0.6% of their mean size), and by at most 0.03."], "outcome": "The top is a saddle that was converged on DFT's forces, with a negative curvature along its mode. DFT relaxations from its two sides gave the structures before and after it. Those could stop at 0.05 eV/Å, so either may be a shelf and no true minimum.", "top_above_the_reactants_eV": {"rev-vdW-DF2": 1.05, "r²SCAN+rVV10": 1.1, "optB88-vdW": 1.11, "RPBE": 1.2, "range": "0.15 eV, 13% of their mean size (0.06 eV without RPBE)"}, "reaction_energy_eV": {"rev-vdW-DF2": -0.43, "r²SCAN+rVV10": -0.44, "optB88-vdW": -0.49, "RPBE": -0.31, "range": "0.18 eV, 43% of their mean size (0.06 eV without RPBE)", "signs": "agree"}, "rates": {"about": "By transition-state theory, at kT/h over the highest in free energy of the top and the two sides, with no tunnelling, diffusion or count of equivalent paths. Where two fragments meet, a constant is per site, and is to be multiplied by both coverages. The adsorbate's atoms vibrate harmonically on a rigid slab, with imaginary modes and those under 50 cm⁻¹ raised to that, which understates the entropy of what is loosely bound.", "°C": [200, 300, 400], "forward": {"rev-vdW-DF2_zero_point_change_to_the_top_eV": -0.19, "rev-vdW-DF2_prefactor_over_the_top_at_300_°C_per_s": "1.5e+12", "log10_rate_constant_per_s": {"rev-vdW-DF2": [3.0, 4.6, 5.8], "r²SCAN+rVV10": [2.5, 4.2, 5.5], "optB88-vdW": [2.4, 4.1, 5.4], "RPBE": [1.4, 3.3, 4.7], "range": [1.6, 1.3, 1.1], "range_without_RPBE": [0.6, 0.5, 0.4]}}, "backward": {"rev-vdW-DF2_zero_point_change_to_the_top_eV": -0.04, "rev-vdW-DF2_prefactor_over_the_top_at_300_°C_per_s": "3.0e+12", "log10_rate_constant_per_s": {"rev-vdW-DF2": [-2.9, -0.2, 1.7], "r²SCAN+rVV10": [-3.5, -0.7, 1.3], "optB88-vdW": [-4.1, -1.2, 0.8], "RPBE": [-3.2, -0.5, 1.5], "range": [1.2, 1.0, 0.9], "range_without_RPBE": [1.2, 1.0, 0.9]}}}, "in_rev-vdW-DF2": {"apart": {"CH3C(CH3)CH3*": "C to 1 Al", "CH3C(CH2)CH3*": "C to 1 Al (×2)", "H*": "H to 1 Al"}, "along_the_path": {"before": {"eV_against_the_top_on_the_structures_mesh": -1.07, "parting_C6–H7_Å": 1.11, "bonded": "C to 1 Al"}, "top": {"eV_against_the_top_on_the_structures_mesh": 0.0, "parting_C6–H7_Å": 1.57, "bonded": "C to 1 Al (×2); H to 2 Al"}, "after": {"eV_against_the_top_on_the_structures_mesh": -1.36, "parting_C6–H7_Å": 3.2, "bonded": "C to 1 Al (×2); H to 1 Al"}}, "at_the_top": {"bonds_to_the_slab_Å": {"C5–Al(s)": [2.08], "C6–Al(s)": [2.19], "H7–Al(s)": [1.86, 1.98]}, "own_bonds_Å": {"C1–C5": 1.54, "C5–C6": 1.53, "C5–C10": 1.53}, "bader_charge_e": -1.47, "bader_charges_e": {"C1": 0.01, "C5": -0.51, "C6": -0.45, "C10": 0.01}, "work_function_eV": {"clean": 4.22, "with_it": 4.0}, "largest_move_of_a_slab_atom_Å": 0.17, "wavenumbers_cm-1": "1296i 77 121 148 206 213 262 273 320 381 411 497 673 743 825 907 918 953 980 1002 1084 1148 1156 1230 1333 1352 1388 1406 1423 1428 1441 2766 2859 2871 2902 2920 2931 2958 2970", "structure_Å": "C1 0.00 0.00 2.96; H2 -0.23 -0.28 4.00; H3 0.64 -0.80 2.54; H4 0.60 0.93 2.98; C5 -1.29 0.19 2.15; C6 -2.09 -1.12 2.12; H7 -3.41 -0.75 1.35; H8 -1.41 -2.01 2.09; H9 -2.74 -1.28 3.00; C10 -2.12 1.29 2.83; H11 -1.60 2.26 2.81; H12 -2.32 1.02 3.88; H13 -3.11 1.43 2.36; Al(s) -0.85 0.64 0.16; Al(s) -2.48 -1.71 0.05; Al(s) -4.77 -0.14 0.05"}}, "run_times": ["a search for a fragment's poses with the learned potential PET-MAD (97 atoms): 475 s on 16 vCPUs (Intel Xeon).", "a search for a step's saddles with the learned potential PET-MAD (97 atoms): 1,106 s on 16 vCPUs (Intel Xeon).", "rev-vdW-DF2 search for a saddle and its ends in our DFT code, with the learned potential PET-MAD choosing the steps (97 atoms): 1,038 s on 16 vCPUs (Intel Xeon).", "rev-vdW-DF2 relaxation of a slab in our DFT code (84 atoms): 53 s on 16 vCPUs (Intel Xeon).", "rev-vdW-DF2 single point on a slab in our DFT code, with a search for lower electronic states, 3 runs (84 to 97 atoms): 25 to 516 s each on 16 vCPUs (AMD EPYC, Intel Xeon).", "r²SCAN+rVV10 single point on a slab in our DFT code, with a search for lower electronic states, 2 runs (84 to 97 atoms): 198 to 214 s each on 16 vCPUs (Intel Xeon).", "optB88-vdW single point on a slab in our DFT code, with a search for lower electronic states, 2 runs (84 to 97 atoms): 37 to 110 s each on 16 vCPUs (AMD EPYC, Intel Xeon).", "RPBE single point on a slab in our DFT code, with a search for lower electronic states, 2 runs (84 to 97 atoms): 36 to 58 s each on 16 vCPUs (AMD EPYC, Intel Xeon).", "searches for saddles and their ends with a learned potential, and not DFT (97 atoms): 12 s on one shared H100.", "rev-vdW-DF2 force constants of an adsorbate by finite differences in our DFT code, 3 runs (97 atoms): 441 to 938 s each on 16 vCPUs (AMD EPYC, Intel Xeon)."]}